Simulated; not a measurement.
{"formula": "Mg2NiAg", "space_group": "P4/mmm", "property": "Bader charges", "method": {"name": "r²SCAN, with Bader's analysis of the density", "program": "our DFT code", "known_error": "In our tests on over 100 crystals, our DFT code's and VASP's mean charges of an element differed by 0.01 e in the median, and by about 0.3 e at most, in perchlorates, where our DFT code's match a calculation with all the electrons."}, "notes": ["A Bader charge is not an oxidation state: in a salt it's usually smaller, and in an alloy it also counts how the atoms share the space.", "Our own script averages the atoms' charges, and gives any maximum of the density on a bond between two like atoms of a non-metal or metalloid to those atoms.", "Electrons between the atoms, as in an electride, count as an atom's unless the density has a maximum there."], "caution": "The crystal's structure or ground state is in some doubt; see the notes after the results.", "structure": {"cell": {"a": 3.062, "c": 6.785}, "sites": [["Mg", "2g", 0, 0, 0.2217], ["Ni", "1c", 0.5, 0.5, 0], ["Ag", "1d", 0.5, 0.5, 0.5]], "relaxed_in": "r²SCAN", "starting_structure": "a calculated one, made by putting other elements into a structure from the Materials Project or the Crystallography Open Database and relaxing it with the learned potential PET-OMat"}, "values": {"mean_charges_e": {"Mg": 1.55, "Ni": -1.85, "Ag": -1.26}, "mean_basin_volumes_Å3": {"Mg": 5.8, "Ni": 25.0, "Ag": 26.9}}, "ground_state": {"method": "r²SCAN", "program": "our DFT code", "energy_above_hull_meV_per_atom": 42, "magnetic_order": "antiferromagnetic", "kind_of_order_is_decided_in_this_method": false}, "notes_on_the_results": {"notes": ["The remaining notes are on the crystal's structure and ground state.", "Learned potentials relaxed some other structures of this formula and put them higher, and DFT didn't calculate them, so one may still be lower.", "The magnetic order is undecided, since the lowest states are too close to rank with confidence. DFT often gives a metal weak moments that the real one lacks, so this one's may not be real."]}, "run_times": {"this_property": ["Our DFT code, r²SCAN single point with Bader charges (8 atoms, 1,734 k-points, spin-polarised): 36 s on 16 vCPUs (AMD EPYC)."]}}